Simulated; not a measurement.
{"formula": "Li2PrNpO2Se2", "space_group": "P4mm", "property": "refractive index and optical absorption", "method": {"name": "r²SCAN by independent particles, moved to HSE06's gap, without excitons, local fields, phonons or spin–orbit coupling", "program": "our DFT code", "known_error": "We have no test on magnets or with 4f electrons held in the core, and in our tests on 54 other crystals with direct gaps over 1.2 eV, it missed the refractive index measured below the gap by 3% on average."}, "notes": ["Spin–orbit coupling, which is left out, splits a partly filled f shell, and may change the gap and this spectrum markedly.", "The onsets share the error of HSE06's gap. We have no test on such magnets, and in our tests on four magnetic dioxides of actinides HSE06 missed the measured gap by 0.3 eV on average.", "The remaining notes are on the crystal's structure and ground state.", "Pr is calculated as trivalent, with its 4f electrons held in the core, so their moment and levels are left out. Its PAW file is pslibrary's, regenerated with an added f projector that was set by agreement with VASP.", "Pr's filled 4f level can really lie above the anions' bands, and narrow the gap greatly.", "A partly filled 5f shell has several states in r²SCAN, and a calculation can end in one that is up to 0.1 eV per atom above the lowest, with another gap and another ranking of the magnetic orders.", "The ground state's moments on neptunium are the spins alone, without the orbital moments that spin–orbit coupling brings. The real moments on neptunium, and their order, may be quite different, or they may vanish.", "r²SCAN puts the filled 5f levels of neptunium too high and the empty ones too low, so the real gap may be much wider than r²SCAN's.", "r²SCAN can choose the wrong magnetic order, or give one to a crystal that really has none."], "values": {"refractive_index_at_long_wavelengths": 2.29, "electronic_permittivity": 5.23, "refractive_index_at_589_nm": 2.44, "refractive_index_at_589_nm_by_polarisation": {"across c": 2.43, "along c": 2.44}, "birefringence_at_long_wavelengths": 0.04, "birefringence_at_589_nm": 0.007, "abbe_number": null, "onset_of_direct_absorption_at_1_per_μm_eV": 2.41, "onset_above_band_gap_eV": 0.27, "onset_of_direct_absorption_at_10_per_μm_eV": 2.79, "direct_absorption_at_589_nm_per_μm": 0, "efficiency_of_an_ideal_solar_cell_0.5_μm_thick_by_direct_absorption_percent": 13.4}, "structure": {"cell": {"a": 4.027, "c": 9.033}, "sites": [["Li", "2c", 0.5, 0, 0], ["Pr", "1a", 0, 0, 0.3689], ["Np", "1b", 0.5, 0.5, 0.6383], ["O", "2c", 0.5, 0, 0.5071], ["Se", "1a", 0, 0, 0.8317], ["Se", "1b", 0.5, 0.5, 0.1773]], "relaxed_in": "r²SCAN", "starting_structure": "a calculated one from the Open Quantum Materials Database"}, "ground_state": {"method": "r²SCAN", "program": "our DFT code", "energy_above_hull_meV_per_atom": 18, "magnetic_order_without_4f_moments": "antiferromagnetic"}, "notes_on_the_results": {"notes": ["Every transition is moved up by 1.08 eV, which makes the least direct gap 2.23 eV, as in HSE06. The band gap in HSE06 is 2.13 eV, and without phonons nothing is absorbed between the two.", "The transition across r²SCAN's least direct gap is weak: its Kane energy 2|p|²/m is 0.06 eV, as a mean over polarisations (0.00 across c and 0.17 along c). The first transition at that point whose mean Kane energy is 1 eV or more lies 2.96 eV higher.", "Some polarisation reaches 1 per μm at 2.33 eV, and at 2.44 eV all of them do, a spread of 0.10 eV. By axis, it is first reached at 2.44 eV across c and 2.33 eV along c.", "Up to 9 eV, the mean ε₂, smoothed by 0.1 eV, has peaks of 1.6 at 2.8 eV, 1.0 at 3.8 eV, 8.0 at 6.8 eV and 7.2 at 8.5 eV.", "The mean index rises by 0.2129 from 656 to 486 nm, for an Abbe number of 6.7, which doesn't count, since the crystal absorbs at or near those wavelengths.", "Sunlight (AM1.5G) offers 11.8 mA/cm² above the band gap of 2.13 eV, of which a film 500 nm thick on a mirror, with no reflection at its front, absorbs 8.0 by direct transitions. With only the radiative loss of a perfect absorber with that gap, a film's efficiency would be 13.4%.", "In a magnet one shift for all transitions is crude, and those within an ion's own shell, which colour many such crystals, are missing. With Np, spin–orbit coupling could lower the edge by anything from almost nothing to about 1.2 eV, and no value from this spectrum is corrected for that. If p, d or f levels of Np form a band edge, spin–orbit coupling mixes them, which can brighten a weak or forbidden transition, though not one that parity forbids, and can shrink the spread between polarisations. The 4f electrons of Pr are held in the core, so every transition from or to them is missing, and the real crystal can absorb light below these onsets. r²SCAN misplaces the f levels of Np, so the transitions from or to them are unreliable."]}, "run_times": {"this_property": ["Our DFT code, HSE06 single point with band energies, 2 runs (16 atoms, 32 k-points, bands at 2 k-points, spin-polarised): 5.0 to 11 min each on 16 vCPUs (Intel Xeon).", "Our DFT code, PBEsol+U single point, 2 runs (16 atoms, 8 k-points, spin-polarised): 19 to 21 s each on 4 vCPUs (Intel Xeon).", "Our DFT code, PBEsol+U search for the lowest filling of the orbitals (16 atoms, 8 k-points, spin-polarised, light settings): 2.1 min on 4 vCPUs (Intel Xeon).", "Our DFT code, r²SCAN single point with independent-particle optics, 2 runs (16 atoms, 128 k-points, spin-polarised): 3.2 min (1 k-point for the optics, 57 empty bands) and 39 min (92 empty bands, k·p interpolation between the k-points) on 4 vCPUs (Intel Xeon).", "Together these used 7.3 vCPU-hours."]}}